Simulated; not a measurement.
{"series": "Loss of a proton from Ta(V) with n × phosphate, at a net charge of 0", "what_changes": "the number of ligands, n", "about": "These values are gathered from the members' own records, and the series may have further members that aren't given here. A pair of members is compared in the methods that have both. The methods disagree on it if two put it in opposite orders, each by more than any stated margin, and it's otherwise too close to tell if one is within that margin. Signs are counted likewise. A percentage is null where the mean size is within the margin. Agreement between methods doesn't show that they're right.", "quantities": [{"quantity": "pKa, with 12 outer waters", "methods_and_checks": ["Single points in def2-TZVPD and SMD water, with any CCSD(T) in a local approximation (DLPNO) and near its basis limit, on B3LYP-D4's structures and vibrations of the lowest forms that a learned potential proposed, at 25 °C. Any CCSD(T) has ωB97M-V's outer waters. All methods share their arrangements, which scatter by about 6 kJ/mol a solute, so small differences between members may be chance. Against 183 pKa values of complexes and oxoacids that were measured, or follow from measured constants, ωB97M-V's values with 12 outer waters were 1.6 powers of ten off on average (26% of their mean size), with a mean error of −0.3. The other methods' average misses were: PBE0-D3(BJ) 2.2, r²SCAN-D4 2.6, CCSD(T) 2.1 (on 81). Between like-charged cases that differ only in the ion or the ligand, the 1548 changes were off by 55% of their measured mean size, and 90% of the 1221 of a power of ten or more had the right sign. Within one oxidation state, the 563 changes were off by 80% of their measured mean size, and 85% of the 362 of a power of ten or more had the right sign. The check of ωB97M-V, whose marks were 2 powers of ten, 50% and 85%, was missed. ", {"for": ["n = 1"], "about": "The local approximation can err more for a metal's oxo ions than for other species. On seven such reactions it was within 0.04 eV of canonical CCSD(T) for four, and off by 1.0, 2.2 and 2.3 powers of ten for the rest, the last being for HMnO₄'s pKa with no outer waters, which it puts at −2.0 against the canonical −4.3 (about 50% off)."}], "members": [{"member": "n = 1", "note": "[Ta(HPO₄)(OH)₃(H₂O)₂] ⇌ [Ta(HPO₄)(OH)₄(H₂O)]⁻ + H⁺.", "ωB97M-V": 6.8, "PBE0-D3(BJ)": 6.6, "r²SCAN-D4": 6.4, "CCSD(T)": 7.1}, {"member": "n = 2", "note": "[Ta(H₂PO₄)₂(OH)₃(H₂O)] ⇌ [Ta(HPO₄)(H₂PO₄)(OH)₃]⁻ + H₂O + H⁺.", "ωB97M-V": 0.9, "PBE0-D3(BJ)": 0.4, "r²SCAN-D4": -0.5}], "agreement": {"margin": 0.5, "all methods": {"on_each_member's_sign": {"agree": 1, "disagree": 0, "too_close_to_tell": 1}, "on_each_pair's_order": {"agree": 1, "disagree": 0}}, "PBE0-D3(BJ) against ωB97M-V": {"on_each_member's_sign": {"agree": 1, "disagree": 0, "too_close_to_tell": 1}, "on_each_pair's_order": {"agree": 1, "disagree": 0}, "mean_difference": -0.35, "mean_absolute_difference_as_percent_of_the_mean_size": 9.1, "mean_absolute_difference_in_changes_between_members_as_percent_of_their_mean_size": 5.1}, "r²SCAN-D4 against ωB97M-V": {"on_each_member's_sign": {"agree": 1, "disagree": 0, "too_close_to_tell": 1}, "on_each_pair's_order": {"agree": 1, "disagree": 0}, "mean_difference": -0.9, "mean_absolute_difference_as_percent_of_the_mean_size": 23.4, "mean_absolute_difference_in_changes_between_members_as_percent_of_their_mean_size": 16.9}}}, {"quantity": "pKa, with no outer waters", "methods_and_checks": ["Single points in def2-TZVPD and SMD water, with any CCSD(T) in a local approximation (DLPNO) and near its basis limit, on B3LYP-D4's structures and vibrations of the lowest forms that a learned potential proposed, at 25 °C. Each species' form was chosen by ωB97M-V, allowing for outer waters, and so needn't be its lowest without them, or in another method. Against 184 pKa values of complexes and oxoacids that were measured, or follow from measured constants, ωB97M-V's values with no outer waters were 3.7 powers of ten off on average (61% of their mean size), with a mean error of −1.6. The other methods' average misses were: PBE0-D3(BJ) 3.7, r²SCAN-D4 3.6, LC-ωPBE-D3(BJ) 3.8, CCSD(T) 4.3 (on 98). Between like-charged cases that differ only in the ion or the ligand, the 1583 changes were off by 91% of their measured mean size, and 87% of the 1256 of a power of ten or more had the right sign. Within one oxidation state, the 564 changes were off by 118% of their measured mean size, and 85% of the 363 of a power of ten or more had the right sign. The check of ωB97M-V, whose marks were 2 powers of ten, 50% and 85%, was missed. ", {"for": ["n = 1"], "about": "The local approximation can err more for a metal's oxo ions than for other species. On seven such reactions it was within 0.04 eV of canonical CCSD(T) for four, and off by 1.0, 2.2 and 2.3 powers of ten for the rest, the last being for HMnO₄'s pKa with no outer waters, which it puts at −2.0 against the canonical −4.3 (about 50% off)."}], "members": [{"member": "n = 1", "note": "[Ta(HPO₄)(OH)₃(H₂O)₂] ⇌ [Ta(HPO₄)(OH)₄(H₂O)]⁻ + H⁺.", "ωB97M-V": -0.3, "PBE0-D3(BJ)": 2.4, "r²SCAN-D4": 1.2, "LC-ωPBE-D3(BJ)": 2.2, "CCSD(T)": 1.7}, {"member": "n = 2", "note": "[Ta(H₂PO₄)₂(OH)₃(H₂O)] ⇌ [Ta(HPO₄)(H₂PO₄)(OH)₃]⁻ + H₂O + H⁺.", "ωB97M-V": -0.4, "PBE0-D3(BJ)": 3.0, "r²SCAN-D4": 1.9, "LC-ωPBE-D3(BJ)": 2.1}], "agreement": {"margin": 0.5, "all methods": {"on_each_member's_sign": {"agree": 0, "disagree": 0, "too_close_to_tell": 2}, "on_each_pair's_order": {"agree": 0, "disagree": 0, "too_close_to_tell": 1}}, "PBE0-D3(BJ) against ωB97M-V": {"on_each_member's_sign": {"agree": 0, "disagree": 0, "too_close_to_tell": 2}, "on_each_pair's_order": {"agree": 0, "disagree": 0, "too_close_to_tell": 1}, "mean_difference": 3.05, "mean_absolute_difference_as_percent_of_the_mean_size": null, "mean_absolute_difference_in_changes_between_members_as_percent_of_their_mean_size": null}, "r²SCAN-D4 against ωB97M-V": {"on_each_member's_sign": {"agree": 0, "disagree": 0, "too_close_to_tell": 2}, "on_each_pair's_order": {"agree": 0, "disagree": 0, "too_close_to_tell": 1}, "mean_difference": 1.9, "mean_absolute_difference_as_percent_of_the_mean_size": null, "mean_absolute_difference_in_changes_between_members_as_percent_of_their_mean_size": null}, "LC-ωPBE-D3(BJ) against ωB97M-V": {"on_each_member's_sign": {"agree": 0, "disagree": 0, "too_close_to_tell": 2}, "on_each_pair's_order": {"agree": 0, "disagree": 0, "too_close_to_tell": 1}, "mean_difference": 2.5, "mean_absolute_difference_as_percent_of_the_mean_size": null, "mean_absolute_difference_in_changes_between_members_as_percent_of_their_mean_size": null}}}]}